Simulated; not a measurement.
{"formula": "Pt3AuZn8", "space_group": "I4/mmm", "property": "orbital make-up of the electronic states", "method": {"name": "r²SCAN, with Löwdin's projections of the states", "program": "our DFT code", "known_error": "In our tests on 61 crystals, our DFT code and VASP agreed within 0.05 eV on a centre and 1 point on a share nine times in ten, but another choice of orbitals often changes a share by 10 to 60% of itself, and typically moves a centre by 0.1 eV, or by 0.3 for an early metal's d and 0.7 for a metal's p."}, "notes": ["Our DFT code projects the states on free atoms' orbitals, made orthogonal by Löwdin's method, and our own script averages over energy, so counts and shares are approximate.", "A shell's centre is the mean energy of the middle 80% of its filled states, over all its element's atoms, and its marks are the means around their 10% and 90% points. Its count includes its share of the bonds, so a formally empty shell has one too.", "In our tests against measurement (in arXiv:1505.05245 and arXiv:2007.11150), r²SCAN put the d states of Zn and Cd 1.6 to 3.2 eV too high.", "Energies are from the Fermi level, and states are counted down to −12 eV, or −17 for Zn 3d. A shell may have gaps between its marks, so its centre is a mean and needn't be a level. Weight in a distant band can pull a mark far out, and the centre too.", "Densities of states are of both spins, and are converged to about 5%, except beside narrow peaks and in dips. Those at the Fermi level are averaged over about 0.1 eV, so beside a steep edge they take in its tail.", "These states are calculated without spin–orbit coupling, which would split Au 5d and Pt 5d."], "caution": "Some of these results are doubtful; see the notes after them.", "values": {"filled_shells": {"Pt 5d": {"electrons_per_atom": 9.5, "centre_eV": -3.41, "lower_mark_eV": -5.9, "upper_mark_eV": -2.3}, "Au 5d": {"electrons_per_atom": 9.8, "centre_eV": -5.22, "lower_mark_eV": -7.2, "upper_mark_eV": -4.0}, "Zn 3d": {"electrons_per_atom": 10.0, "centre_eV": -7.3, "lower_mark_eV": -7.7, "upper_mark_eV": -6.5}}, "states_at_the_fermi_level_per_eV_per_atom": 0.3, "mean_states_per_eV_per_atom_in_ranges_from_the_fermi_level": {"−1.5 to 0 eV": 0.26, "−0.3 to 0 eV": 0.26, "0 to 0.3 eV": 0.35, "0 to 1.5 eV": 0.34}, "shares_at_the_fermi_level_percent": {"Pt 5d": 12, "Zn 3d": 2, "Au 5d": 1, "the rest": 85}, "states_at_the_fermi_level_per_eV_per_atom_of_its_element": {"Pt 5d": 0.15, "Au 5d": 0.043, "Zn 3d": 0.008}}, "structure": {"cell": {"a": 5.915, "c": 11.944}, "sites": [["Pt", "2a", 0, 0, 0], ["Pt", "4d", 0, 0.5, 0.25], ["Au", "2b", 0, 0, 0.5], ["Zn", "16m", 0.244, 0.244, 0.1279]], "relaxed_in": "r²SCAN", "starting_structure": "a calculated one from the Alexandria database"}, "ground_state": {"method": "r²SCAN", "program": "our DFT code", "energy_above_hull_meV_per_atom": 93, "magnetic_order": "none"}, "notes_on_the_results": {"notes": ["Within 1.5 eV of the Fermi level the density of states, per eV and atom and averaged over about 0.1 eV, is highest (0.37) at +0.65 eV. Within 1.5 eV of the Fermi level it is lowest (0.21) at −1.35 eV.", "The rest of the states lies in shells that aren't named, such as most elements' outer s, or in no orbital, as between the atoms. At the Fermi level it is so large that the named shells are a poor description. Most metals' empty p shells aren't projected on, so their neighbours' counts and shares take in part of that weight.", "The remaining notes are on the crystal's structure and ground state.", "The crystal's relaxation began in space group Fmmm with 12 atoms in the primitive cell, and ended within 0.03 Å of the higher symmetry of space group I4/mmm."]}, "run_times": {"this_property": ["Our DFT code, r²SCAN single point with density of states (12 atoms, 7×7×7 k-mesh, 13×13×13 k-mesh for the density of states): 49 s on 16 vCPUs (Intel Xeon)."]}}